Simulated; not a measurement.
{"formula": "Na5VCl8", "space_group": "Cmmm", "property": "magnetic ordering temperature, exchange couplings and magnons", "method": {"name": "r²SCAN+U+rVV10 (U = 1 eV on V) fit to collinear orders' energies, with a classical Monte Carlo", "program": "The DFT code and UppASD 6.0.2", "known_error": "On oxides and fluorides with a U it was mostly too low, and came within a quarter of the measured ordering temperature for 7 of 9 in our first test but only 1 of 11 in a second, where it gave 0.1 to 2 times the measured one, and it was far too high for a ferromagnetic iodide."}, "notes": ["These values belong to the calculated collinear order, which may well not be the real one, and another order would have others.", "The couplings are from the energies of collinear orders, with the relaxed crystal held. 10 runs were made, in cells of up to 28 atoms. The k-meshes have 18 to 27 points.", "The model leaves out anisotropy, which can hold a collinear order against a small gain.", "The Curie–Weiss temperature is much rougher than an ordering temperature, and can have the wrong sign where couplings compete.", "A coupling's neighbours are the number of such pairs that an atom of its first site has, on average.", "With the same couplings, quantum spins S would have mean-field and Curie–Weiss temperatures (S + 1)/S times as large as these classical ones.", "With a U the couplings and magnons may still be too strong. Classical spins order too low, which can hide that in the temperature.", "The remaining notes are on the crystal's structure and ground state.", "In our tests on five chlorides and bromides, the gap in r²SCAN with a U was up to 1.5 eV too narrow.", "r²SCAN+U+rVV10 can choose the wrong magnetic order, or give one to a crystal that really has none."], "caution": "Some of these results are doubtful; see the notes after them.", "structure": {"cell": {"a": 7.731, "b": 11.037, "c": 7.814}, "sites": [["Na", "2a", 0, 0, 0], ["Na", "8m", 0.25, 0.25, 0.2447], ["V", "2d", 0, 0, 0.5], ["Cl", "4i", 0, 0.2464, 0], ["Cl", "4j", 0, 0.2225, 0.5], ["Cl", "8o", 0.2195, 0, 0.2856]], "relaxed_in": "r²SCAN+U+rVV10 (U = 1 eV on V)", "starting_structure": "a calculated one, made by putting other elements into a structure from the Materials Project or the Crystallography Open Database and relaxing it with the learned potential PET-OMat"}, "values": {"curie_temperature_K": null, "mean_field_temperature_K": null, "curie_weiss_temperature_K": -1.0, "model_keeps_the_order": false, "magnon_bandwidth_meV": null, "mean_spins_with_what_they_induce_μB": {"V": 2.0}, "chief_couplings": [{"pair": "V–V", "distance_Å": 6.74, "neighbours": 4, "J_meV": -0.06}, {"pair": "V–V", "distance_Å": 7.73, "neighbours": 2, "J_meV": -0.01}, {"pair": "V–V", "distance_Å": 7.81, "neighbours": 2, "J_meV": -0.01}]}, "ground_state": {"method": "r²SCAN+U+rVV10", "program": "dft", "energy_above_hull_meV_per_atom": 7, "magnetic_order": "ferromagnetic", "kind_of_order_is_decided_in_this_method": false}, "notes_on_the_results": {"notes": ["They are fitted to E = −Σ J e·e over pairs of unit vectors, so a positive J favours parallel spins. There are 3 couplings, out to 7.8 Å, which take in those of longer bonds. The fit misses the energies by 0.00 meV per spin, where those energies span 0.25 meV per spin. One of the orders lies 0.25 meV per spin below the calculated order.", "All of one atom's couplings add up to: V −0.27 meV.", "Cooled in UppASD, the model ends in another collinear order, 0.25 meV per spin below this order. In that state the V–V pairs at 6.74 Å that are parallel in this order have a mean cosine of −1.00, and the V–V pairs at 7.81 Å that are parallel in this order have a mean cosine of −1.00.", "In a classical Monte Carlo (UppASD) the cooled state orders at 0.53 K, against 0.89 K in mean field. Since that state isn't the collinear order that was calculated, neither of its temperatures is given as a value.", "The remaining notes are on the crystal's structure and ground state.", "The magnetic order is undecided, since the lowest states are too close to rank with confidence.", "The gap depends on the order: in r²SCAN+U+rVV10 and on the same k-points, another state, with opposed spins and no net moment, has a gap that is 0.11 eV wider."]}, "run_times": {"this_property": ["r²SCAN+U+rVV10 single point, 10 runs (28 atoms, spin-polarised): from 7 s to 22 s (both of those: 18 k-points) on 16 vCPUs, summing to 2.7 min.", "UppASD, classical Heisenberg Monte Carlo temperature scan with the model's ground state (1 spin and 4 couplings per cell, supercells of some thousands of spins): 21 s on 16 vCPUs (AMD EPYC).", "Together these used 49 vCPU-minutes."]}}